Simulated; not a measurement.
{"material": "amorphous Fe₆₄P₂₀Ta₁₆", "nominal_atomic_percent": {"Fe": 64.0, "P": 20.0, "Ta": 16.0}, "how_its_cells_were_made": "The learned potential PET-OMat-S 1.0 cooled 4 melts of about 100 atoms (starting temperature 2000 to 2100 K) at 22 to 23 K/ps, with its pressure corrected to DFT's, to 45% of their starting temperature, and then to 300 K in a few ps. VASP, in r²SCAN at one k-point, with collinear spin from a ferromagnetic start, then relaxed each glass's atoms and volume at 0 K. So fast a quench leaves more disorder than a real glass has, and the composition may really crystallise or unmix.", "cell": "Number 4 of 4. One cell's values scatter about the glass's.", "atoms_in_the_cell": {"Fe": 64, "P": 20, "Ta": 16}, "structure": {"method": "A learned potential's quench, relaxed in r²SCAN by VASP.", "cubic_cell_side_angstrom": 10.84, "positions_angstrom": {"Fe": [[5.37, 4.13, 9.06], [3.7, 9.25, 5.4], [0.32, 8.22, 3.3], [5.27, 10.46, 6.86], [6.94, 6.03, 5.59], [3.84, 5.81, 2.34], [10.82, 3.32, 1.45], [9.78, 10.4, 4.48], [6.7, 6.16, 10.47], [2.65, 0.28, 8.94], [8.34, 5.01, 3.99], [10.34, 8.2, 5.86], [5.93, 6.69, 7.94], [3.07, 8.09, 3.39], [1.44, 9.04, 7.25], [9.45, 1.46, 0.8], [1.85, 6.58, 6.92], [7.11, 1.03, 1.96], [10.61, 3.71, 3.8], [1.46, 4.72, 8.24], [9.03, 1.77, 3.5], [1.29, 10.07, 4.55], [2.99, 0.4, 3.26], [7.78, 9.92, 5.98], [4.72, 1.87, 7.8], [10.07, 5.42, 6.38], [3.8, 5.6, 8.03], [9.29, 3.31, 10.08], [5.46, 7.43, 3.73], [2.05, 7.04, 9.33], [10.12, 2.94, 7.66], [0.59, 5.47, 10.57], [4.24, 6.44, 5.7], [2.41, 2.36, 4.78], [2.49, 0.29, 6.44], [9.01, 5.73, 10.59], [5.34, 10.52, 0.72], [5.95, 4.95, 3.56], [6.45, 1.77, 10.43], [3.86, 2.0, 10.49], [10.51, 8.25, 10.81], [8.92, 1.04, 6.78], [5.93, 8.27, 5.9], [0.4, 0.62, 8.15], [3.05, 4.24, 6.3], [8.29, 7.56, 6.85], [8.5, 3.36, 5.82], [0.57, 1.23, 3.17], [10.83, 10.68, 10.44], [7.04, 0.38, 8.29], [4.97, 7.86, 1.48], [6.65, 1.46, 5.79], [1.27, 9.86, 1.79], [9.35, 9.62, 8.21], [7.05, 6.33, 1.98], [8.13, 7.75, 9.35], [6.95, 9.05, 1.91], [1.89, 2.35, 7.35], [4.99, 2.34, 3.76], [3.53, 9.11, 10.33], [7.35, 2.66, 8.11], [0.13, 1.67, 5.52], [5.91, 8.56, 10.02], [2.86, 4.58, 10.77]], "P": [[1.84, 7.95, 5.21], [10.06, 6.44, 4.44], [6.83, 8.95, 7.92], [0.79, 3.83, 5.96], [3.25, 3.39, 8.79], [3.51, 9.53, 1.74], [10.65, 10.34, 6.4], [8.44, 7.8, 0.81], [7.22, 3.99, 10.25], [4.87, 0.02, 9.36], [4.32, 0.96, 5.31], [1.41, 9.18, 9.51], [1.46, 5.03, 1.82], [9.25, 1.2, 9.22], [1.24, 1.2, 1.04], [7.09, 3.0, 3.94], [3.89, 4.24, 4.2], [4.81, 1.58, 1.71], [7.75, 10.53, 3.71], [10.23, 4.8, 8.81]], "Ta": [[8.27, 3.75, 1.7], [3.9, 8.4, 7.91], [9.56, 9.94, 2.0], [2.68, 2.96, 2.17], [5.34, 3.97, 1.11], [5.62, 3.99, 6.31], [5.36, 10.12, 3.65], [1.66, 5.61, 4.28], [1.98, 7.41, 1.13], [1.01, 2.57, 9.89], [4.33, 6.52, 10.31], [8.16, 7.99, 3.99], [10.05, 6.14, 2.04], [8.01, 10.19, 10.53], [7.95, 5.18, 8.02], [10.48, 7.19, 8.42]]}}, "density": {"method": "The volume that VASP's r²SCAN gave after the learned potential's quench.", "known_error": "Against 31 measured amorphous metals it was 3% high on average, and its root-mean-square error in a change was 9%.", "g_per_cm3": 9.24}}